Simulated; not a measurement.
{"formula": "K4Fe2O5", "space_group": "P2_1/c", "property": "electric field gradients and quadrupole couplings", "method": {"name": "r²SCAN+U (U = 2.5 eV on Fe)", "program": "dft", "known_error": "In our tests on 74 crystals, none a known magnet or with a U, 83 quadrupole couplings lay typically 10% from the measured ones, but small ones can be far off, and in four salts with nearly degenerate d orbitals Fe's Mössbauer splittings were mostly 1.6 to 3 times too large."}, "notes": ["The gradients are for atoms at rest. Vzz is the tensor's principal value of largest size. A coupling is the size of eQVzz/h, for the isotope's tabulated quadrupole moment Q (Stone, IAEA, INDC(NDS)-0833, 2021). A site's number counts its element's sites in the structure's order.", "The gradients are those of the magnetic state, whose order, uneven filling of the orbitals or slight distortion can give a site a gradient or an asymmetry that the structure's symmetry forbids. Where it makes a site's atoms differ, the largest is given. An NQR line leaves out the hyperfine field of that order, which would split it.", "The remaining notes are on the crystal's structure and ground state.", "In our tests on oxides, the gap in r²SCAN with a U missed measured ones by 0.5 eV on average, and was about as often too wide as too narrow.", "r²SCAN+U can choose the wrong magnetic order, or give one to a crystal that really has none."], "caution": "Some of these results are doubtful; see the notes after them.", "structure": {"cell": {"a": 6.401, "b": 5.923, "c": 9.972, "beta": 103.51}, "sites": [["K", "4e", 0.2332, 0.1213, 0.4836], ["K", "4e", 0.4043, 0.5913, 0.6629], ["Fe", "4e", 0.0932, 0.6135, 0.3449], ["O", "2a", 0, 0, 0], ["O", "4e", 0.0996, 0.1455, 0.7301], ["O", "4e", 0.3633, 0.7341, 0.403]], "relaxed_in": "r²SCAN+U (U = 2.5 eV on Fe)", "starting_structure": "a calculated one from the Materials Project"}, "values": {"sites": {"K1": {"Vzz_1e21_V_per_m2": -3.2, "asymmetry": 0.87, "Vzz_axis": "towards a neighbouring O", "isotope": "39K", "quadrupole_coupling_size_MHz": 4.66, "highest_NQR_line_MHz": 2.61}, "K2": {"Vzz_1e21_V_per_m2": 4.41, "asymmetry": 0.92, "Vzz_axis": "at 69° to its shortest bond (to O)", "isotope": "39K", "quadrupole_coupling_size_MHz": 6.43, "highest_NQR_line_MHz": 3.64}, "Fe": {"Vzz_1e21_V_per_m2": -4.62, "asymmetry": 0.78}, "O1": {"Vzz_1e21_V_per_m2": 5.84, "asymmetry": 0.06, "isotope": "17O", "quadrupole_coupling_size_MHz": 3.62, "highest_NQR_line_MHz": 1.08}, "O2": {"Vzz_1e21_V_per_m2": 4.18, "asymmetry": 0.18, "isotope": "17O", "quadrupole_coupling_size_MHz": 2.59, "highest_NQR_line_MHz": 0.771}, "O3": {"Vzz_1e21_V_per_m2": 3.05, "asymmetry": 0.37, "isotope": "17O", "quadrupole_coupling_size_MHz": 1.89, "highest_NQR_line_MHz": 0.553}}}, "ground_state": {"method": "r²SCAN+U", "program": "dft", "energy_above_hull_meV_per_atom": 0, "magnetic_order": "antiferromagnetic"}, "notes_on_the_results": {"notes": ["Where the asymmetry is near 1, Vzz's sign and axis say little.", "The remaining notes are on the crystal's structure and ground state.", "Learned potentials relaxed some other structures of this formula and put them higher, and DFT didn't calculate them, so one may still be lower."]}, "run_times": {"this_property": ["r²SCAN+U single point with electric field gradients (22 atoms, 120 k-points, spin-polarised): 51 s on 16 vCPUs (AMD EPYC)."]}}